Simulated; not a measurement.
{"formula": "ZnMoF5", "space_group": "P2_1/c", "property": "effective masses", "method": {"name": "r²SCAN+U without spin–orbit coupling or phonons, as the bare bands' conductivity masses, averaged over each edge's carriers at 300 K", "program": "The DFT code and BoltzTraP2 26.3.1"}, "notes": ["A carrier's mass is the harmonic mean over directions.", "The distance to the next band is the least at one k-point, among the states within 0.1 eV of the edge.", "A density-of-states mass is that of one band with both spins which would hold as many carriers.", "The moments are held in their order, which a real crystal may have lost at 300 K. Another order, even of nearly the same energy, can halve or double a heavy mass.", "Values are capped at 50 mₑ. A heavier mass is only rough, and the interpolation's noise can make it far too light.", "These masses can depend strongly on the U, and with the same U two codes differed by a quarter in one of our tests. Real carriers in such a crystal may hop as small polarons, which are left out.", "Coordinates of k are in the reciprocal axes of the conventional cell.", "The remaining notes are on the crystal's structure and ground state.", "The gap in r²SCAN+U may be too narrow, but a U on Mo or W can also open a gap in a crystal that is really a metal.", "r²SCAN+U can choose the wrong magnetic order, or give one to a crystal that really has none."], "caution": "Some of these results are doubtful; see the notes after them.", "structure": {"cell": {"a": 5.079, "b": 10.223, "c": 7.736, "beta": 108.08}, "sites": [["Zn", "4e", -0.0124, -0.0011, 0.2832], ["Mo", "4e", 0.4074, 0.2417, 0.1341], ["F", "4e", 0.0778, 0.118, 0.1111], ["F", "4e", 0.1572, 0.1026, 0.5149], ["F", "4e", 0.2439, 0.6428, 0.8222], ["F", "4e", 0.3641, 0.5838, 0.2507], ["F", "4e", 0.3768, 0.1751, 0.874]], "relaxed_in": "r²SCAN+U (U = 2.7 eV on Mo)", "starting_structure": "a calculated one from the Alexandria database"}, "values": {"electron_mass_mₑ": 0.6, "electron_masses_by_direction_mₑ": {"at 6° from the normal to the ab plane": 0.7, "across that direction": 0.57}, "electron_density_of_states_mass_mₑ": 0.37, "effective_density_of_conduction_states_at_300_K_per_cm3": 5.8e+18, "conduction_bottom_at": "Γ", "distance_to_the_next_conduction_band_of_its_spin_eV": 0.49, "distance_to_the_conduction_bottom_of_the_other_spin_eV": 0.2, "hole_mass_mₑ": 11, "hole_masses_by_direction_mₑ": {"along c": 4.1, "along b": 47, "normal to the bc plane": "over 50"}, "hole_density_of_states_mass_mₑ": 10, "effective_density_of_valence_states_at_300_K_per_cm3": 8.3e+20, "valence_top_at": "near k = (0.12, 0, −0.03)", "distance_to_the_next_valence_band_of_its_spin_eV": 0.0, "distance_to_the_valence_top_of_the_other_spin_eV": 2.35}, "ground_state": {"method": "r²SCAN+U", "program": "dft", "energy_above_hull_meV_per_atom": 67, "magnetic_order": "ferromagnetic", "kind_of_order_is_decided_in_this_method": false}, "notes_on_the_results": {"notes": ["The valence band comes within 0.02 eV of its top at Γ too.", "Holes, whose edge lies at a point near k = (0.12, 0, −0.03): 4.09 mₑ along c, 46.7 along b and 57 normal to the bc plane, with a harmonic mean of 10.6. Their band comes within 0.02 eV of that edge at Γ, where the gap counts as direct. Their density-of-states mass, that of one band with both spins which would hold as many carriers as all their valleys do, is 10.3 mₑ. At the edge's own wavevector, the next band of its spin lies 0.04 eV lower. Among the states within 0.1 eV of the edge, that vertical distance falls to zero. The other spin's edge lies about 2.35 eV lower.", "The remaining notes are on the crystal's structure and ground state.", "The magnetic order is undecided, since the lowest states are too close to rank with confidence.", "The gap depends on the order: in r²SCAN+U and on the same k-points, another state, with opposed spins and no net moment, has a gap that is 0.12 eV wider."], "on_the_method": {"known_error": "We have no test on magnets or on bands as narrow as its holes', whose masses depend strongly on the functional and the U, and whose real carriers often hop as small polarons."}}, "run_times": {"this_property": ["r²SCAN+U single point with band energies, 6 runs (28 atoms, 96 k-points, spin-polarised): from 26 s (bands at 1 k-point) to 96 s (bands at 285 k-points) on 16 vCPUs (AMD EPYC), summing to 6.5 min.", "BoltzTraP2, band interpolation and Boltzmann transport (28 atoms, 13 bands, 458 irreducible k-points): 7 s on 4 vCPUs (Intel Xeon).", "Together these used 1.7 vCPU-hours."]}}